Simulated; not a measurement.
{"formula": "BiCrTeO6", "space_group": "P-31c", "property": "dielectric response", "method": {"name": "r²SCAN+U (U = 1 eV on Cr) finite displacements for the vibrations and the Born charges, by forces and Berry phases, and HSE06 perturbation theory for the electronic permittivity, at 0 K, in its magnetic order and averaged over that order's domains", "program": "dft", "known_error": "In our tests of this method on magnetic insulators in which HSE06 gave a value, most of them with a U, the electronic permittivity was typically 5% from the measured one (12 crystals, whose mean errors reached 10%), and the static one typically 7% (15, many measured at room temperature, whose mean errors reached 21%)."}, "notes": ["The indices and the reflectance, at normal incidence, hold well below the gap and above the vibrations, and the polarisability is by Clausius and Mossotti's relation. A single permittivity is a mean over directions, and the single index and the reflectance follow from the mean electronic permittivity. The principal indices are listed lowest first, and the birefringence is their spread.", "Tensors have x along a and y in the plane of a and b, and a Born tensor is that of the atom at its site's listed position, with a row for each direction of the field.", "The listed frequencies are harmonic, at Γ and transverse, with each degenerate set given once. Stability away from Γ wasn't calculated.", "The values leave out spin–orbit coupling.", "The remaining notes are on the crystal's structure and ground state.", "In our tests on oxides, the gap in r²SCAN with a U missed measured ones by 0.5 eV on average, and was about as often too wide as too narrow.", "With spin–orbit coupling a gap in r²SCAN+U is usually too narrow, so it needn't be nearer the real one than the gap without.", "r²SCAN+U can choose the wrong magnetic order, or give one to a crystal that really has none."], "caution": "Some of these results are doubtful; see the notes after them.", "structure": {"cell": {"a": 5.179, "c": 9.972}, "sites": [["Bi", "2b", 0, 0, 0], ["Cr", "2c", "1/3", "2/3", 0.25], ["Te", "2d", "2/3", "1/3", 0.25], ["O", "12i", 0.008, 0.3732, 0.6426]], "relaxed_in": "r²SCAN+U (U = 1 eV on Cr)", "starting_structure": "a calculated one from the Materials Project"}, "values": {"static_permittivity": 22.0, "electronic_permittivity": 4.73, "ionic_permittivity": 17.3, "refractive_index": 2.18, "principal_refractive_indices": [2.141, 2.192, 2.192], "birefringence": 0.051, "reflectance_below_the_gap": 0.137, "electronic_polarisability_Å3_per_formula_unit": 15.3, "static_permittivity_tensor": [[19.5, 0, 0], [0, 19.5, 0], [0, 0, 26.9]], "electronic_permittivity_tensor": [[4.8, 0, 0], [0, 4.8, 0], [0, 0, 4.58]], "born_charges_e": [{"site": "Bi", "mean": 5.22, "tensor": [[4.81, -0.07, 0], [0.07, 4.81, 0], [0, 0, 6.04]]}, {"site": "Cr", "mean": 3.06, "tensor": [[3.37, 0, 0], [0, 3.37, 0], [0, 0, 2.42]]}, {"site": "Te", "mean": 5.44, "tensor": [[5.77, 0, 0], [0, 5.77, 0], [0, 0, 4.76]]}, {"site": "O", "mean": -2.29, "tensor": [[-2.25, 0.07, 0.7], [-0.05, -2.4, -1.08], [0.53, -1.08, -2.2]]}], "infrared_active_frequencies_cm-1": [77, 106, 108, 202, 207, 224, 317, 364, 441, 491, 507, 534, 580, 623], "permittivity_that_each_adds": [0.09, 5.94, 5.29, 0.91, 0.07, 0.19, 0.52, 0.14, 1.95, 0.62, 0.81, 0.21, 0.25, 0.25], "other_optical_frequencies_cm-1": [101, 132, 148, 212, 239, 302, 307, 333, 347, 374, 478, 506, 548, 584, 588, 591, 667, 680, 689, 712], "highest_polar_longitudinal_frequency_cm-1": 715}, "ground_state": {"method": "r²SCAN+U", "program": "dft", "energy_above_hull_meV_per_atom": 0, "magnetic_order": "antiferromagnetic"}, "notes_on_the_results": {"notes": ["Those differ slightly, which adds to the error of any difference between the runs, and can by itself fail a check.", "Perturbation theory here doesn't take r²SCAN with spin, so the electronic permittivity is HSE06's, on the same structure. The field's k-mesh was a little too coarse. So HSE06's response is corrected by half of the change that PBEsol+U shows from that mesh to a converged one, since HSE06's electronic permittivity changed by about that share in our tests. Uncorrected, the mean electronic permittivity is 4.67.", "Of the 17.3 that the ions add to the mean permittivity, 5.94 comes from the vibration at 106 cm⁻¹ (kinetic energy 57% Bi, 18% Te and 17% O), 5.29 from that at 108 cm⁻¹ (54% Bi and 29% O) and 1.95 from that at 441 cm⁻¹ (77% O and 22% Cr). The polar vibrations' mean frequency, weighted by what each adds and taken over inverse squares, is 129 cm⁻¹.", "The lowest optical vibration's kinetic energy is 99% Bi, and the highest one's 79% O and 13% Te.", "The structure's symmetry forbids piezoelectricity.", "For comparison, the crystal was relaxed again and calculated wholly in PBEsol, with a U of 2.8 eV on Cr. Its volume there is 0.3% smaller. Its gap on the k-mesh is then 2.10 eV. That gives a mean electronic permittivity of 5.69 and a static one of 21.9, with the lowest vibration at 78 cm⁻¹. That relaxation, and any run in PBEsol with phonons or Berry phases, count in this record's times, but not in its values.", "The remaining notes are on the crystal's structure and ground state.", "The ground state's band edges weren't searched for again with spin–orbit coupling, so its gap with that may be too wide."]}, "run_times": {"this_property": ["r²SCAN+U finite-difference Γ-point phonons with their ground state (36 atoms, 45 k-points, spin-polarised): 15 min on 16 vCPUs (AMD EPYC).", "r²SCAN+U single point with Berry-phase polarisation, 28 runs (36 atoms, 72 k-points, spin-polarised): 25 s to 1.7 min each on 16 vCPUs, summing to 36 min.", "HSE06 single point (36 atoms, 12 k-points, spin-polarised): 64 s on 16 vCPUs (AMD EPYC).", "HSE06 DFPT permittivity and Born charges with their ground state (36 atoms, 12 k-points, spin-polarised): 65 min on 32 vCPUs (AMD EPYC).", "PBEsol+U single point (36 atoms, 24 k-points, spin-polarised): 26 s on 4 vCPUs (AMD EPYC).", "PBEsol+U single point, 2 runs (36 atoms, 90 k-points, spin-polarised): 21 to 28 s each on 16 vCPUs (AMD EPYC).", "PBEsol+U single point with band energies, 6 runs (36 atoms, 90 k-points, spin-polarised): from 30 s (bands at 31 k-points) to 69 s (bands at 75 k-points) on 16 vCPUs (AMD EPYC), summing to 4.7 min.", "PBEsol+U DFPT permittivity and Born charges with their ground state (36 atoms, 12 k-points, spin-polarised): 3.9 min on 16 vCPUs (AMD EPYC).", "PBEsol+U DFPT permittivity and Born charges with their ground state (36 atoms, 45 k-points, further k-points of its own for the field's response, spin-polarised): 2.5 min on 16 vCPUs (AMD EPYC).", "PBEsol+U relaxation (36 atoms, 24 k-points, spin-polarised, 6 steps): 21 s on 16 vCPUs (AMD EPYC).", "PBEsol+U DFPT Γ-point phonons, permittivity and Born charges with their ground state (36 atoms, 45 k-points, further k-points of its own for the field's response, spin-polarised): 7.8 min on 16 vCPUs (AMD EPYC).", "Together these used 54 vCPU-hours."]}}